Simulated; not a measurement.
{"formula": "Co4ZnGa5", "space_group": "P4/mmm", "property": "altermagnetism and spin splitting", "method": {"name": "r²SCAN", "program": "dft", "known_error": "Its classing of a given order agreed with a second analysis for all 137 antiferromagnets in our tests, so it is as sure as the calculated order and structure."}, "notes": ["These values belong to the calculated collinear order, which may well not be the real one, and another order would have others.", "The remaining notes are on the crystal's structure and ground state.", "r²SCAN puts the magnetic metals Cr, Fe and Co too low in energy beside many of their compounds, so one that has been made can seem unstable, most of all where that element is among its competing phases.", "r²SCAN can give a metal moments that are too large, or that the real one lacks, and can choose the wrong order."], "caution": "The crystal's structure or ground state is in some doubt; see the notes after the results.", "values": {"is_altermagnet": false, "largest_spin_moment_within_a_sphere_μB": 0.95}, "structure": {"cell": {"a": 2.933, "c": 14.385}, "sites": [["Co", "2g", 0, 0, 0.2079], ["Co", "2g", 0, 0, 0.4039], ["Zn", "1a", 0, 0, 0], ["Ga", "1d", 0.5, 0.5, 0.5], ["Ga", "2h", 0.5, 0.5, 0.1182], ["Ga", "2h", 0.5, 0.5, 0.3084]], "relaxed_in": "r²SCAN", "starting_structure": "a calculated one from the Alexandria database"}, "ground_state": {"method": "r²SCAN", "program": "dft", "energy_above_hull_meV_per_atom": 89, "magnetic_order": "antiferromagnetic"}, "notes_on_the_results": {"notes": ["In the calculated order, spins are opposed in all of the Co2–Co2 pairs at 2.77 Å and in all of the Co1–Co2 pairs at 2.82 Å. An element's sites are numbered as they come in the structure. The real crystal's pattern can be another.", "It isn't an altermagnet, since an inversion takes one spin's atoms to the other's, which makes the two spins' bands the same at every k-point. None of the orders that were searched is one.", "The remaining notes are on the crystal's structure and ground state.", "The crystal's relaxation moved far from the starting structure."]}}